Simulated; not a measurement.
{"material": "amorphous Nb₂₇Te₇₃ oxide", "nominal_atomic_percent": {"Nb": 8.61, "O": 68.1, "Te": 23.29}, "how_its_cells_were_made": "The learned potential PET-MAD-S 1.6 cooled 6 melts of about 98 atoms (starting temperature 3200 to 3600 K) at 70 to 79 K/ps, with its pressure corrected to DFT's, to 45% of their starting temperature, and then to 300 K in a few ps. VASP, in r²SCAN+rVV10 without spin, then relaxed each glass's atoms and volume at 0 K. Springs kept the hot anions from pairing. So fast a quench leaves more disorder than a real glass has, and the composition may really crystallise or unmix.", "cell": "Number 2 of 6. One cell's values scatter about the glass's.", "atoms_in_the_cell": {"Nb": 8, "O": 66, "Te": 23}, "structure": {"method": "A learned potential's quench, last relaxed in r²SCAN+rVV10 by our DFT code.", "cubic_cell_side_angstrom": 11.322, "positions_angstrom": {"Nb": [[3.76, 6.89, 5.83], [3.51, 4.77, 0.34], [0.71, 1.56, 4.35], [6.11, 10.3, 9.12], [8.37, 1.16, 10.0], [1.47, 9.56, 7.16], [2.91, 10.37, 11.12], [7.58, 7.13, 9.53]], "O": [[2.68, 8.16, 7.11], [8.86, 5.45, 9.56], [7.46, 6.85, 0.21], [5.24, 0.86, 8.6], [2.88, 5.21, 1.92], [8.97, 3.43, 3.53], [2.65, 8.39, 0.08], [4.87, 3.36, 6.17], [9.37, 0.35, 11.16], [6.17, 5.85, 9.32], [10.79, 6.16, 7.52], [3.02, 7.78, 4.32], [4.42, 3.57, 9.17], [2.59, 1.37, 5.12], [0.92, 8.62, 9.05], [7.16, 7.62, 2.8], [9.41, 1.67, 8.23], [7.98, 6.54, 7.44], [6.52, 0.31, 10.66], [0.46, 2.05, 10.07], [10.61, 1.24, 3.24], [0.76, 3.7, 7.65], [9.92, 5.68, 0.66], [2.63, 3.08, 0.03], [0.51, 3.4, 4.82], [1.46, 0.04, 3.06], [6.94, 4.75, 5.05], [6.51, 8.41, 8.34], [9.22, 3.02, 10.7], [4.23, 10.47, 4.84], [6.41, 2.11, 4.18], [7.01, 9.83, 1.62], [1.9, 5.81, 5.92], [10.75, 8.37, 0.24], [6.84, 2.71, 10.06], [1.68, 2.78, 2.71], [5.89, 10.38, 7.08], [7.97, 10.93, 8.81], [6.87, 9.88, 4.53], [1.08, 10.59, 0.41], [9.3, 8.1, 9.27], [8.57, 1.6, 5.53], [3.85, 10.99, 1.11], [8.9, 8.07, 4.84], [2.17, 5.75, 10.46], [11.23, 1.06, 6.05], [1.14, 8.84, 2.6], [0.53, 11.11, 8.33], [4.2, 5.77, 7.52], [4.37, 9.79, 9.82], [5.2, 3.88, 0.64], [4.48, 6.44, 11.13], [6.75, 4.75, 2.53], [6.82, 8.88, 10.52], [4.46, 5.62, 4.71], [7.41, 2.3, 1.52], [11.02, 9.0, 6.62], [10.12, 7.56, 2.64], [0.07, 3.73, 0.81], [1.67, 9.79, 5.2], [0.27, 5.49, 3.12], [9.48, 5.39, 5.41], [10.6, 9.98, 4.13], [2.87, 11.01, 7.27], [5.38, 7.9, 5.92], [2.68, 0.63, 9.96]], "Te": [[10.8, 8.21, 4.79], [10.35, 4.48, 10.49], [1.1, 2.2, 0.73], [2.83, 9.59, 3.67], [6.27, 8.18, 0.99], [8.34, 5.26, 3.81], [5.16, 1.8, 10.23], [6.9, 8.91, 6.38], [4.05, 0.57, 6.04], [1.71, 4.47, 3.75], [5.31, 3.82, 4.4], [9.51, 0.52, 6.74], [0.04, 10.38, 2.17], [8.09, 9.25, 3.22], [8.1, 1.73, 3.46], [3.22, 7.3, 9.98], [0.01, 6.79, 1.47], [1.52, 1.38, 8.65], [10.63, 9.27, 9.92], [1.26, 5.44, 7.68], [7.12, 4.01, 0.78], [5.56, 4.53, 7.97], [9.17, 5.11, 7.29]]}}, "density": {"method": "The volume that VASP's r²SCAN+rVV10 gave after the learned potential's quench.", "known_error": "It was 4% from the measured density (root mean square) in 45 oxide glasses and dense films.", "g_per_cm3": 5.42}, "thermal_conductivity": {"method": "Calculated by the harmonic theory of Allen and Feldman, in r²SCAN+rVV10 without spin, by our plane-wave PAW DFT code. That relaxed the cell's atoms again at its volume, to 0.003 eV/Å, and found its force constants by perturbation theory, at 500 eV and Γ. They were interpolated to 4×4×4 wavevectors, with the long-ranged forces of the Born charges. A mode's diffusivity sums its couplings to the others by the heat flux, and we gave that sum's delta function a Gaussian's standard deviation of 1 meV, which is four spacings of the lower half of the modes. The modes have Bose–Einstein statistics, and the structure is frozen at every temperature. Anharmonicity, the long free paths of sound waves, any electrons' heat and a film's interfaces are left out.", "known_error": "It usually reads low, and it failed its check on films. For about 55 bulk oxide glasses at room temperature, it gave a median 0.8 of the measured value, and 0.65 to 1.1 for eight in ten. About a quarter of those were measured as diffusivities, which we multiplied by our own heat capacities. For 19 oxide and nitride films the median was 0.8 too, but that range was 0.5 to 1.6, and it predicted the changes between one laboratory's films no better than assuming none. In–Zn and In–Ga–Zn oxides read 0.45 to 0.75, and no oxide of Hf or Zr could be checked. Other temperatures are nearly unchecked, and the cold values can be much lower still, as Si₃N₄'s was at 100 K.", "at_300_k_w_per_m_k": 0.589, "along_x_y_and_z_at_300_k_w_per_m_k": [0.527, 0.598, 0.642], "by_temperature_w_per_m_k": {"100 K": 0.321, "150 K": 0.422, "200 K": 0.495, "250 K": 0.549, "300 K": 0.589, "400 K": 0.641, "500 K": 0.67, "600 K": 0.688}}, "dielectric_response": {"method": "Perturbation theory in r²SCAN+rVV10 by our DFT code, on a shifted 2×2×2 mesh, with the ions' part from the harmonic modes at Γ. One soft mode can dominate that part in a cell.", "known_error": "These weren't themselves checked against measurements. In 356 oxide cells both constants were a median 2% above those of a method in VASP, whose static constant erred by about 25% against measured oxides. That one was 1.6 to 1.8 times too high for five of nine films with much La or Zr, and only 0.4 to 0.6 of the four highest measured constants, those of Nb₂O₅, SrTa₂O₆, LaLuO₃ and a bismuth borate.", "electronic_dielectric_constant": 4.76, "static_dielectric_constant": 30.6, "mean_born_charges_e": {"Nb": 6.09, "O": -2.31, "Te": 4.5}}, "run_times": ["r²SCAN+rVV10 relaxation, perturbation theory with a field and Allen–Feldman sums in our DFT code (97 atoms): 679 s on 16 vCPUs (AMD EPYC)."]}